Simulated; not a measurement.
{"formula": "MgGa2SnAs4", "space_group": "I-42m", "property": "lattice thermal conductivity", "of": {"temperature_K": 300}, "method": {"name": "the phonons' Boltzmann equation with three-phonon, four-phonon and isotope scattering, and wave-like tunnelling between branches, on forces from r²SCAN+rVV10", "program": "The DFT code, phono3py 4.13 and FourPhonon 1.3, with our own scripts for the force constants", "known_error": "In our test of r²SCAN near 300 K on 44 crystals that are bonded in three dimensions, it lay typically 13% above single crystals' measured values and 50% above polycrystals', and one in ten was off by a factor of 2."}, "notes": ["The crystal is taken as perfectly ordered, and any mixing of its elements on one kind of site, as in a solid solution, would usually lower the conductivity, and greatly if their masses differ widely.", "The conductivity is a mean over directions, for the perfect lattice as it is at 0 K, whether or not that survives to this temperature.", "The force constants were fitted to the forces in 140 randomly displaced supercells, with Born charges found by perturbation theory with r²SCAN.", "The strongest bonds set the cubic forces' share, which says little of a loosely held atom.", "The carriers' medians are weighted by the heat that each mode carries, and that of the free path needn't be the product of the other two. These medians follow whichever modes still carry the heat, so more scattering can raise them.", "Branches are counted from the lowest at each wavevector.", "The phonons' mesh has 1,210 wavevectors, and a listed mode's share of the heat is that of all its equivalent wavevectors together. The modes nearest Γ also stand for the longer waves that the mesh misses, so their shares, and those of the lowest frequencies, depend on the mesh.", "Tunnelling between branches is in the conductivity, and is left out of the shares of the heat and of the medians.", "The grains' walls are taken to scatter every phonon. The values by axis within one grain have the bulk crystal's tunnelling.", "Wavevectors q are in the reciprocal axes of the conventional cell.", "The values leave out spin–orbit coupling.", "The remaining notes are on the crystal's structure and ground state.", "With spin–orbit coupling a gap in r²SCAN+rVV10 is usually too narrow, so it needn't be nearer the real one than the gap without."], "caution": "The crystal's structure or ground state is in some doubt; see the notes after the results.", "structure": {"cell": {"a": 5.819, "c": 11.735}, "sites": [["Mg", "2a", 0, 0, 0], ["Ga", "4d", 0, 0.5, 0.25], ["Sn", "2b", 0, 0, 0.5], ["As", "8i", 0.2471, 0.2471, 0.1333]], "relaxed_in": "r²SCAN+rVV10", "starting_structure": "a calculated one from the Alexandria database"}, "values": {"conductivity_W_per_m_K": 16, "conductivity_by_axis_W_per_m_K": {"a": 16, "b": 16, "c": 15}, "isotopically_pure_conductivity_W_per_m_K": 16, "conductivity_in_100_nm_grains_W_per_m_K": 6.4, "conductivity_by_axis_within_one_100_nm_grain_W_per_m_K": {"a": 6.7, "b": 6.7, "c": 5.7}, "frequency_below_which_heat_is_carried_in_100_nm_grains_cm-1": {"50%": 62, "90%": 145}, "percent_of_heat_by_the_lowest_three_branches_in_100_nm_grains": 53, "lattice_thermal_diffusivity_mm2_per_s": 10, "isochoric_heat_capacity_MJ_per_m3_K": 1.55, "heat_carriers": {"median_free_path_nm": 230, "median_speed_km_per_s": 2.3, "median_lifetime_ps": 99, "percent_of_heat_capacity_that_carries_half_the_heat": 1.0}, "frequency_below_which_heat_is_carried_cm-1": {"50%": 42, "90%": 104}, "percent_of_heat_by_frequency_cm-1": {"0 to 20": 10, "20 to 40": 37, "40 to 60": 28, "60 to 80": 7, "80 to 100": 7, "100 to 120": 4, "120 to 140": 2, "over 140": 5}, "percent_of_heat_by_branch": {"1": 30, "2": 26, "3": 23, "4": 2, "5": 2, "6": 2, "7 to 24": 16}, "modes_that_carry_the_most_heat": [{"branch": 3, "at": "q = (1/11, 0, 1/5)", "equivalent_wavevectors": 8, "frequency_cm-1": 36, "speed_km_per_s": 4.5, "lifetime_ps": 150, "percent_of_heat": 4.3}, {"branch": 3, "at": "q = (1/11, 0, 0)", "equivalent_wavevectors": 4, "frequency_cm-1": 22, "speed_km_per_s": 4.2, "lifetime_ps": 260, "percent_of_heat": 3.6}, {"branch": 3, "at": "q = (1/11, 1/11, 0)", "equivalent_wavevectors": 4, "frequency_cm-1": 35, "speed_km_per_s": 4.5, "lifetime_ps": 170, "percent_of_heat": 2.4}, {"branch": 3, "at": "q = (0, 0, 1/5)", "equivalent_wavevectors": 2, "frequency_cm-1": 26, "speed_km_per_s": 4.5, "lifetime_ps": 260, "percent_of_heat": 2.2}, {"branch": 3, "at": "q = (1/11, 1/11, 1/5)", "equivalent_wavevectors": 8, "frequency_cm-1": 46, "speed_km_per_s": 4.6, "lifetime_ps": 82, "percent_of_heat": 2.1}, {"branch": 1, "at": "q = (1/11, 0, 1/5)", "equivalent_wavevectors": 8, "frequency_cm-1": 16, "speed_km_per_s": 2.1, "lifetime_ps": 340, "percent_of_heat": 2.0}, {"branch": 1, "at": "q = (1/11, 0, 0)", "equivalent_wavevectors": 4, "frequency_cm-1": 15, "speed_km_per_s": 2.8, "lifetime_ps": 340, "percent_of_heat": 2.0}, {"branch": 2, "at": "q = (1/11, 0, 0)", "equivalent_wavevectors": 4, "frequency_cm-1": 15, "speed_km_per_s": 2.8, "lifetime_ps": 300, "percent_of_heat": 1.9}], "heat_capacity_weighted_anharmonic_linewidth_percent_of_frequency": 0.66, "cubic_forces_at_classical_thermal_displacements_percent_of_harmonic": 17, "four_phonon_percent_of_heat_carrying_phonons_scattering": 10, "tunnelling_percent_of_conductivity": 1}, "ground_state": {"method": "r²SCAN+rVV10", "program": "dft", "energy_above_hull_meV_per_atom": 24, "magnetic_order": "none"}, "notes_on_the_results": {"notes": ["The conductivity would be 12% higher without four-phonon scattering, and 1% lower in the relaxation-time approximation.", "Our own correction for the longest sound waves, which phono3py's mesh samples poorly, gives 11% of the conductivity.", "By the fitted force constants, the lowest optical mode at Γ is 69 cm⁻¹, moving the atoms mostly perpendicular to c, with 45% of its kinetic energy on As, 28% on Ga and 23% on Sn; and the lowest mode of the waves that double the cell, at q = (1/2, 1/2, 0), is 50 cm⁻¹, with 43% of its kinetic energy on As, 36% on Sn and 21% on Ga.", "A separate calculation of its harmonic spectrum, by frozen waves, found no imaginary mode at its own wavevectors.", "The remaining notes are on the crystal's structure and ground state.", "At its size, the gap in r²SCAN+rVV10 is typically 20 to 40% too narrow, by our tests, and can be under half the real one."]}, "run_times": {"this_property": ["Drawing of randomly displaced supercells: 1 s on 4 vCPUs (AMD EPYC).", "r²SCAN+rVV10 single point, 116 runs: from 9 s (32 atoms, 9 k-points) to 29 s (40 atoms, 12 k-points) on 16 vCPUs (AMD EPYC), summing to 26 min.", "r²SCAN+rVV10 single point, 28 runs (24 atoms): from 17 s (9 k-points) to 27 s (12 k-points) on 4 vCPUs (AMD EPYC), summing to 11 min.", "r²SCAN DFPT permittivity and Born charges with their ground state (8 atoms, 147 k-points, further k-points of its own for the field's response): 46 s on 16 vCPUs (AMD EPYC).", "phono3py and FourPhonon, phonon Boltzmann transport with three-phonon scattering and randomly sampled four-phonon processes, after a fit of force constants to given forces (8 atoms, 1,210 three-phonon q-points): 2.8 min on 16 vCPUs (Intel Xeon).", "Together these used 8.6 vCPU-hours."]}}